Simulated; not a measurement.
{"material": "amorphous Zr₈₃Ba₁₇ oxide", "nominal_atomic_percent": {"Ba": 6.01, "O": 64.66, "Zr": 29.33}, "how_its_cells_were_made": "The learned potential PET-MAD-S 1.6 cooled 6 melts of about 99 atoms (starting temperature 3700 to 4200 K) at 82 to 91 K/ps, with its pressure corrected to DFT's, to 45% of their starting temperature, and then to 300 K in a few ps. VASP, in r²SCAN+rVV10 without spin, then relaxed each glass's atoms and volume at 0 K. Springs kept the hot anions from pairing. So fast a quench leaves more disorder than a real glass has, and the composition may really crystallise or unmix.", "cell": "Number 2 of 6. One cell's values scatter about the glass's.", "atoms_in_the_cell": {"Ba": 6, "O": 64, "Zr": 29}, "structure": {"method": "A learned potential's quench, last relaxed in r²SCAN+rVV10 by our DFT code.", "cubic_cell_side_angstrom": 11.229, "positions_angstrom": {"Ba": [[3.05, 10.09, 3.8], [10.22, 5.03, 7.07], [7.96, 1.22, 7.3], [5.88, 3.27, 9.97], [2.59, 5.86, 5.5], [7.21, 11.04, 0.2]], "O": [[6.81, 5.48, 3.81], [6.27, 0.12, 2.84], [1.03, 3.44, 6.55], [11.11, 9.28, 2.02], [6.88, 10.38, 8.61], [9.73, 10.38, 9.57], [5.85, 2.21, 4.96], [10.1, 7.27, 8.96], [2.34, 6.97, 7.81], [2.64, 1.39, 4.79], [4.76, 8.59, 5.43], [1.78, 6.78, 1.95], [0.65, 9.85, 7.67], [6.64, 3.75, 7.34], [9.54, 9.34, 4.15], [11.08, 4.21, 0.67], [8.72, 10.1, 2.0], [7.9, 6.63, 1.39], [4.08, 9.55, 8.73], [0.19, 7.56, 6.34], [5.24, 5.88, 5.93], [4.52, 1.91, 8.07], [9.13, 9.54, 6.93], [9.83, 4.48, 9.55], [2.17, 2.62, 1.06], [1.94, 1.24, 7.57], [2.76, 5.09, 0.08], [2.75, 2.25, 9.86], [7.85, 5.77, 6.39], [6.69, 10.63, 5.79], [9.65, 1.63, 1.67], [7.09, 5.88, 9.7], [3.6, 3.56, 6.21], [1.82, 7.92, 10.2], [3.98, 3.56, 3.01], [5.55, 8.94, 0.6], [8.89, 3.26, 5.51], [0.0, 1.98, 10.18], [10.51, 1.04, 7.23], [4.28, 4.89, 8.55], [6.66, 7.92, 7.72], [1.75, 10.95, 9.99], [1.56, 4.65, 9.0], [4.57, 7.25, 10.19], [7.35, 3.06, 3.33], [4.25, 0.05, 10.71], [5.45, 5.54, 1.16], [6.14, 2.8, 1.2], [8.0, 8.16, 10.54], [10.38, 6.9, 3.44], [8.27, 4.32, 0.29], [2.59, 9.62, 1.04], [1.13, 0.54, 2.15], [0.15, 2.29, 4.02], [9.45, 4.47, 2.76], [7.22, 8.35, 3.56], [0.46, 10.83, 4.78], [8.17, 1.84, 10.0], [4.05, 11.02, 6.69], [1.61, 4.51, 3.1], [10.5, 6.94, 0.74], [4.09, 6.71, 3.34], [3.71, 0.97, 2.28], [9.02, 0.64, 4.16]], "Zr": [[4.31, 1.72, 6.02], [6.33, 5.83, 7.68], [1.03, 8.18, 0.87], [6.35, 7.17, 0.06], [7.06, 4.1, 5.36], [3.41, 0.29, 8.7], [7.56, 10.37, 4.0], [1.33, 3.58, 10.73], [3.91, 9.18, 10.73], [9.34, 2.63, 3.58], [2.06, 2.41, 3.07], [10.67, 9.33, 5.8], [2.53, 0.66, 0.55], [3.49, 5.29, 2.02], [5.48, 1.98, 2.82], [0.71, 1.55, 5.91], [3.06, 6.12, 9.49], [5.52, 9.55, 7.07], [0.7, 7.99, 8.31], [8.33, 9.01, 8.7], [9.15, 8.08, 2.43], [10.5, 11.06, 2.83], [9.49, 2.76, 11.06], [11.22, 0.24, 8.96], [11.17, 5.47, 2.3], [7.22, 4.63, 1.97], [5.74, 7.13, 4.39], [2.67, 3.28, 7.94], [9.15, 6.05, 10.5]]}}, "density": {"method": "The volume that VASP's r²SCAN+rVV10 gave after the learned potential's quench.", "known_error": "It was 4% from the measured density (root mean square) in 45 oxide glasses and dense films.", "g_per_cm3": 5.27}, "thermal_conductivity": {"method": "Calculated by the harmonic theory of Allen and Feldman, in r²SCAN+rVV10 without spin, by our plane-wave PAW DFT code. That relaxed the cell's atoms again at its volume, to 0.003 eV/Å, and found its force constants by perturbation theory, at 500 eV and Γ. They were interpolated to 4×4×4 wavevectors, with the long-ranged forces of the Born charges. A mode's diffusivity sums its couplings to the others by the heat flux, and we gave that sum's delta function a Gaussian's standard deviation of 1.1 meV, which is four spacings of the lower half of the modes. The modes have Bose–Einstein statistics, and the structure is frozen at every temperature. Anharmonicity, the long free paths of sound waves, any electrons' heat and a film's interfaces are left out.", "known_error": "It usually reads low, and it failed its check on films. For about 55 bulk oxide glasses at room temperature, it gave a median 0.8 of the measured value, and 0.65 to 1.1 for eight in ten. About a quarter of those were measured as diffusivities, which we multiplied by our own heat capacities. For 19 oxide and nitride films the median was 0.8 too, but that range was 0.5 to 1.6, and it predicted the changes between one laboratory's films no better than assuming none. In–Zn and In–Ga–Zn oxides read 0.45 to 0.75, and no oxide of Hf or Zr could be checked. Other temperatures are nearly unchecked, and the cold values can be much lower still, as Si₃N₄'s was at 100 K.", "at_300_k_w_per_m_k": 0.814, "along_x_y_and_z_at_300_k_w_per_m_k": [0.759, 0.885, 0.799], "by_temperature_w_per_m_k": {"100 K": 0.416, "150 K": 0.575, "200 K": 0.685, "250 K": 0.761, "300 K": 0.814, "400 K": 0.878, "500 K": 0.914, "600 K": 0.934}}, "dielectric_response": {"method": "Perturbation theory in r²SCAN+rVV10 by our DFT code, on a shifted 2×2×2 mesh, with the ions' part from the harmonic modes at Γ. One soft mode can dominate that part in a cell.", "known_error": "These weren't themselves checked against measurements. In 356 oxide cells both constants were a median 2% above those of a method in VASP, whose static constant erred by about 25% against measured oxides. That one was 1.6 to 1.8 times too high for five of nine films with much La or Zr, and only 0.4 to 0.6 of the four highest measured constants, those of Nb₂O₅, SrTa₂O₆, LaLuO₃ and a bismuth borate.", "electronic_dielectric_constant": 4.24, "static_dielectric_constant": 22.0, "mean_born_charges_e": {"Ba": 2.86, "O": -2.53, "Zr": 4.98}}, "run_times": ["r²SCAN+rVV10 relaxation, perturbation theory with a field and Allen–Feldman sums in our DFT code (99 atoms): 404 s on 16 vCPUs (AMD EPYC)."]}